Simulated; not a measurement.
{"formula": "La4Al6O15", "space_group": "C2/c", "property": "large polarons", "method": {"name": "r²SCAN, by Fröhlich's model and Feynman's solution of it, from the band masses, the Born charges and the vibrations at Γ", "program": "dft", "known_error": "In our tests on six simple semiconductors and halides, the electrons' coupling lay within 20% of the value that follows from measurements in five (listed by Devreese, arXiv:cond-mat/0004497) and was half of it in CuCl (whose measured phonon we took from memory), and holes, edges of d or f bands and compounds of Pb, Bi or Po weren't tested."}, "notes": ["Masses are in electron masses, at the polar phonons' energy from each band edge, and α is the Fröhlich coupling. The model leaves out short-range forces, which can trap a carrier whatever its α.", "Here k is in the reciprocal vectors of the cell that is given.", "The remaining notes are on the crystal's structure and ground state.", "The gap in r²SCAN is typically 20 to 30% too narrow, by our tests."], "values": {"electron_frohlich_coupling": 3.05, "electron_polaron_binding_meV": 164, "electron_polaron_mass_m_e": 1.2, "hole_frohlich_coupling": 13.7, "hole_polaron_binding_meV": null, "hole_polaron_mass_m_e": null, "mean_longitudinal_polar_phonon_meV": 52}, "structure": {"cell": {"a": 12.887, "b": 4.997, "c": 21.026, "beta": 93.5}, "sites": [["La", "8f", 0.1361, 0.2055, 0.3004], ["La", "8f", 0.145, 0.2229, 0.1024], ["Al", "8f", 0.0789, 0.2605, 0.6948], ["Al", "8f", 0.0842, 0.2904, 0.9143], ["Al", "8f", 0.1626, 0.1845, 0.4748], ["O", "4e", 0, 0.8867, 0.25], ["O", "8f", 0.0313, 0.1569, 0.6192], ["O", "8f", 0.0726, 0.3926, 0.1977], ["O", "8f", 0.0792, 0.3591, 0.4206], ["O", "8f", 0.1182, 0.1405, 0.988], ["O", "8f", 0.1791, 0.203, 0.8614], ["O", "8f", 0.1989, 0.1042, 0.7071], ["O", "8f", 0.2065, 0.3126, 0.551]], "relaxed_in": "r²SCAN", "starting_structure": "a calculated one from the Alexandria database"}, "ground_state": {"method": "r²SCAN", "program": "dft", "energy_above_hull_meV_per_atom": 113, "magnetic_order": "none"}, "notes_on_the_results": {"notes": ["ε∞ is 3.40 and ε₀ is 16.1, and 1/ε∞ − 1/ε₀, as a mean over directions, is 0.231. The longitudinal polar modes that screen most lie between 21 and 112 meV. One mean stands for them only roughly.", "Electrons, at Γ: the conductivity mass is 0.62, and α uses ⟨√m⟩² = 0.59. Summed over the polar modes, α is 3.05, and with a mean phonon of 52 meV the length √(ħ/2mω) is 11.2 Å. The polaron is bound by 164 meV, and its mass is 1.2.", "Holes, at the zone-boundary point k = (0.5, 0.5, −0.5): the conductivity mass is 16, and α uses ⟨√m⟩² = 12. Summed over the polar modes, α is 13.72, and with a mean phonon of 52 meV the length √(ħ/2mω) is 2.5 Å. The polaron is bound by 1180 meV, and its mass is 12000. With the band's anisotropy, the coupling adds to the polaron's mass, to first order, as α = 17.23 would in a round band. By direction and band, the masses run from about 3.7 to 66 or more, so one mass stands for them only roughly. The polaron's binding and mass count as no value, since so strongly coupled a carrier may well trap itself and hop, which a large polaron's model doesn't describe. Many carriers would lie further from the edge than the band was followed, so the conductivity mass and the polaron's mass are rough. At Γ the valence bands are within 0.03 eV of this edge, so these carriers' values are rough.", "Each band within 0.12 eV of an edge is calculated out to 0.4 Å⁻¹ from it, and interpolated smoothly between the calculated directions. The conductivity mass is from the carriers' mean squared speed in those bands, by Boltzmann's weights. Their kT is set to two fifths of the phonons' energy, so that a parabolic band's current would be carried at that energy.", "For the coupling and the range of masses, a band is taken as a parabola in each direction, which understates α and the polaron's mass where it flattens further out. Where it doesn't reach the phonons' energy, the parabola is fitted where it comes nearest to that, and is rough. In the coupling, a split-off band counts by its Boltzmann factor at 300 K, or is left out if it's over 0.04 eV away and flat in some direction. A polaron's mass is the conductivity mass times the factor that Feynman's whole solution gives for the ellipsoid that best fits its band."]}, "run_times": {"this_property": ["r²SCAN DFPT Γ-point phonons, permittivity and Born charges with their ground state (50 atoms, 15 k-points, further k-points of its own for the field's response): 2.2 min on 16 vCPUs (AMD EPYC).", "r²SCAN single point with band energies, 2 runs (50 atoms, 15 k-points): 44 s (bands at 105 k-points) and 73 s (bands at 189 k-points) on 16 vCPUs (AMD EPYC).", "Together these used 66 vCPU-minutes."]}}